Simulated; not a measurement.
{"formula": "RbSi", "space_group": "I4_1/acd", "property": "electric field gradients and quadrupole couplings", "method": {"name": "r²SCAN", "program": "dft", "known_error": "In our tests on 74 crystals, 83 quadrupole couplings of various elements lay typically 10% from the measured ones, and within 25% four times in five, though small ones can be far off."}, "notes": ["The gradients are for atoms at rest. Vzz is the tensor's principal value of largest size. A coupling is the size of eQVzz/h, for the isotope's tabulated quadrupole moment Q (Stone, IAEA, INDC(NDS)-0833, 2021). A site's number counts its element's sites in the structure's order.", "The remaining notes are on the crystal's structure and ground state.", "A real form can lie above another if it is made at high pressure or temperature. DFT can also misrank two forms, as r²SCAN puts rutile above anatase, and hcp Co above bcc.", "The gap in r²SCAN is typically 20 to 30% too narrow, by our tests."], "caution": "The crystal's structure or ground state is in some doubt; see the notes after the results.", "structure": {"origin_choice": 2, "cell": {"a": 10.97, "c": 17.865}, "sites": [["Rb", "16e", 0.1436, 0, 0.25], ["Rb", "16f", 0.1208, 0.3708, 0.125], ["Si", "32g", 0.0592, 0.1566, 0.4225]], "relaxed_in": "r²SCAN", "starting_structure": "a calculated one from the Materials Project"}, "values": {"sites": {"Rb1": {"Vzz_1e21_V_per_m2": -4.7, "asymmetry": 0.69, "Vzz_axis": "towards a neighbouring Si", "isotope": "87Rb", "quadrupole_coupling_size_MHz": 15.2, "highest_NQR_line_MHz": 8.17}, "Rb2": {"Vzz_1e21_V_per_m2": 6.68, "asymmetry": 0.34, "Vzz_axis": "at right angles to c (towards a neighbouring Rb)", "isotope": "87Rb", "quadrupole_coupling_size_MHz": 21.6, "highest_NQR_line_MHz": 11.0}, "Si": {"Vzz_1e21_V_per_m2": -1.13, "asymmetry": 0.72}}}, "ground_state": {"method": "r²SCAN", "program": "dft", "energy_above_hull_meV_per_atom": 13, "magnetic_order": "none"}, "notes_on_the_results": {"notes": ["The remaining notes are on the crystal's structure and ground state.", "The crystal lies 13 meV per atom above another structure of this formula, a measured one (COD 8102922) in space group P-43n."]}, "run_times": {"this_property": ["r²SCAN single point with electric field gradients (32 atoms, 75 k-points): 16 s on 16 vCPUs (Intel Xeon)."]}}